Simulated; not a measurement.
{"fragment": "SiH3", "formula": "SiH3", "covered_by": "CH3*, 6 in the cell, or 3.8 a nm²", "face": "PtSi(011)", "about": "Part of a network of reactions for the thermal atomic layer deposition of PtSi on itself. The slab was cut from the crystal at rev-vdW-DF2's lattice (a = 5.657, b = 3.626, c = 5.967 Å), and is 8.2 Å thick, with its lowest 50% of atoms held and Si outermost. In rev-vdW-DF2 it had the lowest surface energy of 37 endings of 9 low-index faces that aren't polar, each in its smallest cell, at chemical potentials midway between those of the film's equilibria with its two neighbouring solids. In rev-vdW-DF2's tests of this slab with Cl, CO and an adatom, a finer k-mesh than the energies' moved an energy of adsorption by up to 0.02 eV (1.4%), and more held layers by 0.11 eV (9.7%), where the percentages are of those energies' mean size.", "method": "Plane-wave PAW DFT in our DFT code. rev-vdW-DF2 made the structures and vibrations, from starts that learned potentials proposed, and r²SCAN+rVV10, optB88-vdW and RPBE are single points on those structures. optB88-vdW is close kin to rev-vdW-DF2, so their agreement shows little. RPBE has no dispersion, so it binds large fragments too weakly, to the slab and to each other. A star marks what is adsorbed. Energies are electronic, with no zero-point energy unless they say so. PET-MAD ran with D3 dispersion. The slab is Pt48Si48, with its lowest 48 atoms held, in a cell of 1.58 nm² by 25 Å, with a dipole correction. Its k-mesh is 2×2 shifted for structures and 2×2 shifted for energies, which are extrapolated from a Gaussian smearing of 0.2 eV. Each energy had a search for lower electronic states. rev-vdW-DF2's also tested for a magnet, and the other methods have spin only where it found one. In a bond or a structure the slab's atoms are marked (s) and the layer's (l), and z is from the slab's highest atom under the layer alone. Atoms count as bonded within 1.22 times the sum of their covalent radii plus 0.1 Å, and hollows of different stacking aren't told apart. Wavenumbers are with the slab held still, so by the reduced mass the stretch of a bond to one of its atoms is too low, by up to about half where that atom is much the lighter. The layer is held still too, so the stretch of a heavy atom's bond to one of its light atoms can be several times too low. The layer's copies are spectators, and whatever the equation names is added to them. Every structure has that same count, which stay whole on the slab but are arranged anew, and its energy is taken against the layer alone, as its own search arranged it, which needn't be the lowest way. What is added can squeeze the spectators into the rest of a small cell, which can cost more than on a wide face at this coverage. Only a metal atom that is added, bare or in a complex, may bond to spectators, and not if one of its ligands is their like. Any other bond to one counts as another species, and so as another step. Whether such a layer would form, or last at a process's temperature, isn't tested here.", "the_layer_alone_in_rev-vdW-DF2": {"copies_by_their_bonds": {"C to 1 Si": 6}}, "known_errors": ["Against 9 binding energies of H, O and small molecules on Ru, Rh and Ir, derived from measurements, the mean absolute error was 0.33 eV (29% of the mean size) in rev-vdW-DF2, 0.49 (43%) in r²SCAN+rVV10, 0.33 (29%) in optB88-vdW and 0.29 (25%) in RPBE. In rev-vdW-DF2, all of them were too strong. RPBE's error is mostly that of NH₃ and two alkanes, which it binds too weakly or not at all. In rev-vdW-DF2, 7 differences between them of over 0.2 eV (0.61 on average) were 25% off, and 100% had the right sign. So rev-vdW-DF2 missed our pass mark (0.2 eV and 25%, with differences under 50% off and 85% right in sign). Trends between faces are barely tested. No measured case had a halogen, a precursor or a large ligand, or was on Mo or a compound.", "That check is of clean faces. Among spectators only two values were checked, water's binding among O on Ru and CO's barrier to burning among O on Rh (with 0.44 of a layer, against the measured 0.5), and the mean absolute error was 0.18 eV (20% of the mean size) in rev-vdW-DF2, 0.33 (37%) in r²SCAN+rVV10, 0.18 (21%) in optB88-vdW and 0.27 (30%) in RPBE. These are too few for a pass.", "A lower arrangement may exist. A fragment that is no step's reactant has seldom had such a start.", "Of 161 random states and tops on covered faces, a search twice as long from another seed found one lower by over 0.1 eV for 29 (18%), by 1.12 eV at most, and only a higher one for 25. It found one for 1 of the 2 that had none.", "In 14 random cases with no spin in the narrower cells, VASP's r²SCAN+rVV10 gave the saddles' heights over their two ends within 0.008 eV of this program's on average (1.0% of their mean size), and 0.04 eV at worst."], "search": "The learned potential PET-MAD relaxed 64 starts, and then 32 changes to the lowest. Some were set aside, as a spectator rose out of contact with the slab (6 starts). Another learned potential relaxed the lowest again. DFT relaxed 4 of the proposed structures.", "reaction": "SiH4(g) → SiH3* + 0.5 H2(g)", "its_energy_eV": {"covered": {"rev-vdW-DF2": -0.87, "r²SCAN+rVV10": -0.99, "optB88-vdW": -0.88, "RPBE": -0.45, "range": "0.54 eV, 68% of their mean size (0.12 eV without RPBE)", "signs": "agree"}, "clean": {"rev-vdW-DF2": -0.9, "r²SCAN+rVV10": -1.05, "optB88-vdW": -0.91, "RPBE": -0.59}}, "rise_from_the_clean_face_eV": {"rev-vdW-DF2": 0.03, "r²SCAN+rVV10": 0.05, "optB88-vdW": 0.03, "RPBE": 0.14, "range": "0.11 eV, of values near zero (0.02 eV without RPBE)", "signs": "too near zero to tell"}, "in_rev-vdW-DF2": {"bonded": "Si to 1 Si", "bonded_on_the_clean_face": "Si to 1 Si", "bonds_to_the_slab_Å": {"Si1–Si(s)": [2.35]}, "own_bonds_Å": {"Si1–H2": 1.5, "Si1–H3": 1.5, "Si1–H4": 1.5}, "bader_charge_e": 0.05, "bader_charges_e": {"Si1": 2.0, "H2": -0.65, "H3": -0.65, "H4": -0.65}, "work_function_eV": {"the_layer_alone": 4.23, "with_it": 4.26}, "wavenumbers_cm-1": "66 91 108 286 480 492 830 901 904 2121 2132 2139", "to_the_nearest_spectators_Å": ["H4–H(l) 2.29", "H2–H(l) 2.87", "H2–H(l) 3.26"], "structure_Å": "Si1 0.00 0.00 2.15; H2 1.16 -0.94 2.17; H3 0.44 1.34 2.67; H4 -1.04 -0.54 3.08; Si(s) -0.80 0.25 -0.04; H(l) -3.03 -1.35 2.27; H(l) 3.72 -2.23 2.40; H(l) 1.64 -4.16 2.21"}, "run_times": ["a search for a fragment's layers with the learned potential PET-MAD (176 atoms): 6,573 s on 16 vCPUs (AMD EPYC).", "anneals by molecular dynamics, and relaxations with a learned potential, and not DFT (120 atoms): 118 s on one shared H100.", "relaxations with a learned potential, and not DFT, 2 runs (120 to 124 atoms): 1 s each on one shared H100.", "rev-vdW-DF2 relaxation of a slab in our DFT code, 8 runs (120 to 124 atoms): 202 to 685 s each on 16 vCPUs (AMD EPYC, Intel Xeon).", "rev-vdW-DF2 single point on a slab in our DFT code, with a search for lower electronic states, 3 runs (120 to 124 atoms): 105 to 474 s each on 16 vCPUs (AMD EPYC, Intel Xeon).", "a search for a fragment's poses with the learned potential PET-MAD (100 atoms): 115 s on 16 vCPUs (AMD EPYC).", "a search for a fragment's poses among spectators with the learned potential PET-MAD (124 atoms): 361 s on 16 vCPUs (AMD EPYC).", "r²SCAN+rVV10 single point on a slab in our DFT code, with a search for lower electronic states, 2 runs (120 to 124 atoms): 239 to 294 s each on 16 vCPUs (AMD EPYC, Intel Xeon).", "optB88-vdW single point on a slab in our DFT code, with a search for lower electronic states, 2 runs (120 to 124 atoms): 47 to 70 s each on 16 vCPUs (AMD EPYC).", "RPBE single point on a slab in our DFT code, with a search for lower electronic states, 2 runs (120 to 124 atoms): 45 to 65 s each on 16 vCPUs (AMD EPYC, Intel Xeon).", "rev-vdW-DF2 force constants of an adsorbate by finite differences in our DFT code (124 atoms): 729 s on 16 vCPUs (Intel Xeon)."]}